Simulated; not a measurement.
{"formula": "LaIn3", "space_group": "Pm-3m", "property": "the elastic constants, and the bulk, shear and Young's moduli, in a hybrid", "method": {"name": "small strains in a hybrid, starting from the crystal as relaxed in r²SCANh", "program": "dft", "run_in": "r²SCANh", "as_run": ["The DFT code strained the relaxed crystal in r²SCANh. Its stresses are corrected for a coarse k-mesh by runs of r²SCAN. r²SCAN has next to no gap there, so a second coarse mesh checks that correction. With unscreened exchange a metal's shear constants may be further off."], "in_general": "The crystal is strained slightly along each independent direction, in the hybrid that relaxed it and its own magnetic order. Each cell's atoms are relaxed on a coarse k-mesh, and r²SCAN's change of stress on a fine one corrects for that, except in a magnetic or correlated insulator, or where a strain nearly closes r²SCAN's gap. The moduli are Hill's means at 0 K. The DFT code relaxes the crystal and each strained cell's atoms, and gives the stresses. Our own scripts combine them and fit the constants.", "caveats": ["Those differ slightly, which adds to the error of any difference between the runs, and can by itself fail a check."]}, "caution": "Some of these results are doubtful; see the notes after them.", "structure": {"cell": {"a": 4.76}, "sites": [["La", "1a", 0, 0, 0], ["In", "3c", 0, 0.5, 0.5]], "relaxed_in": "r²SCANh", "starting_structure": "a calculated one from the Materials Project"}, "values": {"bulk_modulus_in_GPa": 56, "shear_modulus_in_GPa": 32, "Young's_modulus_in_GPa": 81}, "notes_on_the_results": {"notes": ["The DFT code strained the relaxed crystal in r²SCANh. Its stresses are corrected for a coarse k-mesh by runs of r²SCAN. r²SCAN has next to no gap there, so a second coarse mesh checks that correction. With unscreened exchange a metal's shear constants may be further off.", "Elastic constants in GPa (atoms relaxed under strains of about 2%): C₁₁ = 96.7, C₁₂ = 36.3, C₄₄ = 33.8.", "A polycrystal, by Hill's mean: bulk modulus 56.4 GPa, shear modulus 32.3 GPa, Young's modulus 81.4 GPa, Poisson's ratio 0.26.", "With 500 k-points on the coarse mesh in place of 256, the bulk and shear moduli are 55.5 and 29.7 GPa, and single strains' stiffnesses move by up to 9%.", "Held at r²SCANh's lattice and not its own, and with its atoms relaxed, r²SCAN gives a bulk modulus of 56.0 GPa and a shear modulus of 29.9 GPa."], "on_the_method": {"caveats": ["With 500 k-points on the coarse mesh in place of 256, the bulk and shear moduli are 55.5 and 29.7 GPa, and single strains' stiffnesses move by up to 9%."]}}, "run_times": {"this_calculation": ["r²SCAN relaxation in a fixed cell for the elastic constants, 3 runs (4 atoms, 16×16×16 k-mesh, 1 step): 6 to 22 s each on 16 vCPUs, summing to 45 s.", "r²SCANh relaxation in a fixed cell for the elastic constants, 2 runs (4 atoms, 256 k-points, 1 step): 57 to 82 s each on 16 vCPUs.", "r²SCAN single point for the elastic constants, 4 runs (4 atoms): from 11 s (256 k-points) to 12 s (500 k-points) on 4 vCPUs (Intel Xeon), summing to 46 s.", "r²SCAN single point for the elastic constants, 2 runs (4 atoms, 16×16×16 k-mesh): 9 to 10 s each on 16 vCPUs (AMD EPYC).", "r²SCANh single point for the elastic constants, 2 runs (4 atoms, 500 k-points): 66 to 89 s each on 16 vCPUs (AMD EPYC).", "Together these used 99 vCPU-minutes."]}}